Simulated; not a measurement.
{"formula": "Sr2MnTaO6", "space_group": "P2_1/c", "property": "Bader charges", "method": {"name": "r²SCAN+U (U = 1.7 eV on Mn), with Bader's analysis of the density", "program": "our DFT code", "known_error": "In our tests on over 100 crystals, our DFT code's and VASP's mean charges of an element differed by 0.01 e in the median, and by about 0.3 e at most, in perchlorates, where our DFT code's match a calculation with all the electrons."}, "notes": ["Sites are numbered by element in the order of the structure's list, and are given only where an element's atoms differ by 0.05 e or more.", "A Bader charge is not an oxidation state: in a salt it's usually smaller, and in an alloy it also counts how the atoms share the space.", "Our own script averages the atoms' charges, and gives any maximum of the density on a bond between two like atoms of a non-metal or metalloid to those atoms.", "The values leave out spin–orbit coupling.", "The remaining notes are on the crystal's structure and ground state.", "In our tests on oxides, the gap in r²SCAN with a U missed measured ones by 0.5 eV on average, and was about as often too wide as too narrow.", "r²SCAN+U can choose the wrong magnetic order, or give one to a crystal that really has none."], "caution": "The crystal's structure or ground state is in some doubt; see the notes after the results.", "structure": {"cell": {"a": 5.486, "b": 5.477, "c": 9.963, "beta": 123.06}, "sites": [["Sr", "4e", 0.2449, 0.0116, 0.7494], ["Mn", "2a", 0, 0, 0], ["Ta", "2d", 0.5, 0, 0.5], ["O", "4e", 0.1988, 0.2269, 0.4795], ["O", "4e", 0.2524, 0.7192, 0.4793], ["O", "4e", 0.3064, 0.0034, 0.2657]], "relaxed_in": "r²SCAN+U (U = 1.7 eV on Mn)", "starting_structure": "a calculated one from the Open Quantum Materials Database"}, "values": {"mean_charges_e": {"Sr": 1.63, "Mn": 1.87, "Ta": 2.97, "O": -1.35}, "charges_of_unlike_sites_e": {"O1": -1.33, "O2": -1.33, "O3": -1.39}, "mean_basin_volumes_Å3": {"Sr": 15.8, "Mn": 7.7, "Ta": 8.8, "O": 12.9}}, "ground_state": {"method": "r²SCAN+U", "program": "our DFT code", "energy_above_hull_meV_per_atom": 0, "magnetic_order": "antiferromagnetic"}, "notes_on_the_results": {"notes": ["The remaining notes are on the crystal's structure and ground state.", "In rougher runs, whose k-points may differ, another magnetic order has nearly the lowest one's energy, and a gap in r²SCAN+U that is about 0.8 eV wider."]}, "run_times": {"this_property": ["Our DFT code, r²SCAN+U single point with Bader charges (40 atoms, 96 k-points, spin-polarised): 83 s on 16 vCPUs (AMD EPYC)."]}}